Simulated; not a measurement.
{"formula": "K4Ru2OCl10", "space_group": "I4/mmm", "property": "refractive index and optical absorption", "method": {"name": "r²SCAN+rVV10 by independent particles, moved to HSE06's gap, without excitons, local fields, phonons or spin–orbit coupling", "program": "dft"}, "notes": ["The onsets share the error of HSE06's gap. In our tests on 13 compounds of Ru, Rh or Os without moments, to which it gave under 2.3 eV, HSE06's gap was always wider than the measured one, by 0.35 eV on average.", "Coordinates of k are in the reciprocal axes of the conventional cell."], "caution": "Some of these results are doubtful; see the notes after them.", "structure": {"cell": {"a": 7.055, "c": 16.827}, "sites": [["K", "4c", 0, 0.5, 0], ["K", "4d", 0, 0.5, 0.25], ["Ru", "4e", 0, 0, 0.1059], ["O", "2a", 0, 0, 0], ["Cl", "4e", 0, 0, 0.2436], ["Cl", "16m", 0.2381, 0.2381, 0.114]], "relaxed_in": "r²SCAN+rVV10", "starting_structure": "a calculated one from the Materials Project"}, "values": {"refractive_index_at_long_wavelengths": 2.26, "electronic_permittivity": 5.34, "refractive_index_at_589_nm": 2.98, "refractive_index_at_589_nm_by_polarisation": {"across c": 1.96, "along c": 5.03}, "birefringence_at_long_wavelengths": 1.063, "birefringence_at_589_nm": 3.071, "abbe_number": null, "onset_of_direct_absorption_at_1_per_μm_eV": 1.84, "onset_above_band_gap_eV": 0.28, "onset_of_direct_absorption_at_10_per_μm_eV": 1.9, "direct_absorption_at_589_nm_per_μm": 44, "efficiency_of_an_ideal_solar_cell_0.5_μm_thick_by_direct_absorption_percent": 19.0}, "ground_state": {"method": "r²SCAN+rVV10", "program": "dft", "energy_above_hull_meV_per_atom": 0, "magnetic_order": "none"}, "notes_on_the_results": {"notes": ["The shift to HSE06's gap, of 0.82 eV, is probably set by d or f levels. It would then be false for the other transitions, and this spectrum far from the real one.", "Every transition is moved up by 0.82 eV, which makes the least direct gap 1.57 eV, as in HSE06. That is also its band gap, to within 0.02 eV.", "The transition across r²SCAN+rVV10's least direct gap, at the zone-boundary point k = (0.5, 0.5, 0), is forbidden or nearly so: its Kane energy 2|p|²/m is under 0.01 eV. The first transition at that point whose mean Kane energy is 1 eV or more lies 2.78 eV higher.", "Some polarisation reaches 1 per μm at 1.75 eV, and at 1.99 eV all of them do, a spread of 0.24 eV. By axis, it is first reached at 1.99 eV across c and 1.75 eV along c.", "Up to 9 eV, the mean ε₂, smoothed, has 6 peaks, of which the lowest in energy and the most prominent are 14 at 2.1 eV, 6.1 at 2.8 eV, 3.8 at 5.0 eV and 3.1 at 6.7 eV.", "Light of 589 nm lies above the direct gap, so the index there is the real part of a complex one, which we haven't tested and which can change fast with the wavelength. The mean index doesn't rise from 656 nm to 486, where it is 3.72 and 1.98, so it has no Abbe number.", "The mean indices, the absorption, its onsets and the efficiency are from n and k averaged over the three principal polarisations, whose permittivities are the eigenvalues of the complex tensor. The electronic permittivity is the mean of those eigenvalues in the static limit, and so needn't be the mean index squared. At 589 nm the three polarisations have indices of 1.96, 1.96 and 5.03, and coefficients 4πk/λ of 3.5, 3.5 and 126 per μm. Where the polarisations differ much, a real film or powder can be far from their mean, depending on its grains' size and orientation. Strong transitions at lower photon energies push at least one polarisation's ε₁ near or below zero there. Local fields and those transitions' lifetimes would move and weaken that resonance, so the values at this wavelength are only rough.", "Sunlight (AM1.5G) offers 26.7 mA/cm² above the band gap of 1.57 eV, of which a film 500 nm thick on a mirror, with no reflection at its front, absorbs 16.4. With only the radiative loss of a perfect absorber with that gap, a film's efficiency would be 19.0%. That is as uncertain as the absorption near the edge.", "At photon energies where a polarisation has a negative ε₁ and an ε₂ under 0.05, it reflects light and hardly absorbs it, so its k counts as zero in the absorption, the onsets and the efficiency. That holds for a uniform film, and for these smeared lines, which have no far tails. Lines with tails could absorb much of that light, and so could a film of very fine grains, unless all three ε₁ are negative. Counting that k would raise the efficiency from 19.0 to 21.6%.", "The shift exceeds the gap that it corrects, so the strength of the absorption near the edge is uncertain.", "Spin–orbit coupling, which is left out, narrows the band gap by 0.05 eV, and may move the onsets by as much.", "The remaining notes are on the crystal's structure and ground state.", "At its size, the gap in r²SCAN+rVV10 is typically 20 to 40% too narrow, by our tests, and can be under half the real one."], "on_the_method": {"known_error": "In our test on pyrite, in which so large a shift was set by d levels, this method put the edge of absorption over 1 eV too high."}}, "run_times": {"this_property": ["HSE06 single point with band energies (17 atoms, 32 k-points, bands at 3 k-points): 37 s on 16 vCPUs (AMD EPYC).", "r²SCAN+rVV10 single point with independent-particle optics, 2 runs (17 atoms, 75 k-points): 32 s (1 k-point for the optics, 36 empty bands) and 6.5 min (87 empty bands) on 4 vCPUs (AMD EPYC).", "Together these used 38 vCPU-minutes."]}}